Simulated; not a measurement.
{"material": "amorphous SiO₂/largely crystalline HfO₂ with an oxide layer of Cs", "family": "dipole layers between amorphous silica and largely crystalline hafnia", "design": {"dopant": "Cs", "codopant": null, "share": 50}, "added_cations_1e14_per_cm2": {"Cs": 7.26}, "method": "Learned potentials made this structure. NEP89 quenched the two films, and PET-MAD relaxed them, and then, with every mass set to 25 u, melted the middle of the stack at 5000 K, held it at 3200 K for 4.5 ps, cooled it to 1400 K in 9 ps and then to 100 K, and relaxed it. r²SCAN at 500 eV (PAW, Γ point, dipole correction) then relaxed it for up to 12 steps, towards 0.12 eV/Å. Atoms tagged 0 stayed where the potentials put them, and those tagged 2 moved as one body. The undoped stacks' and crystalline oxides' values were calculated beforehand in the DFT code, with the same PAW files. A threshold shift is the vacuum step of a blank, which is the same stack with a layer of HfO₂, less this stack's.", "check_against_measurements": "This method missed its check: for six elements, differences between mean shifts were 0.32 V off, where 0.25 was allowed and predicting no change gives 0.44. That supports a large change's direction, and not its size. The other quantities are unchecked. No measured shift was compared for Cs.", "limits": "There is no silicon channel, gate metal or fixed charge, and the layer was put at the interface by hand. The potentials have no explicit long-range electrostatics. PET-MAD's energies favour large dipoles more than r²SCAN's do, so it probably exaggerates differences between layers. The slab's free faces can set its gap. The melt's height is fixed by an assumed volume for each oxide, which the added thickness mostly repeats.", "note": "This is one small glass. Its step scatters from glass to glass by 0.6 to 1.2 V, depending on the layer, so only the mean of many is a prediction. A state's shares are as the DFT code divides it among the atoms, and another division would give other shares.", "zero_of_the_shifts": "The blank only adds HfO₂ to HfO₂, which should shift nothing, yet its vacuum step lies 0.26 ± 0.05 V from that of the stack with no layer, for an unknown cause. So the zero of these shifts is unsure by about that much, and those from the blank were mostly more negative than the measured ones.", "threshold_shift_of_all_cells_V": {"mean": -2.41, "standard_error": 0.131, "cells": 118, "mean_from_the_stack_with_no_layer": -2.133}, "r2SCAN": {"vacuum_step_hafnia_less_silica_eV": -1.545, "slab_gap_eV": 3.053, "highest_filled_state_shares": {"Si": 0.04, "O": 0.94, "Hf": 0.0, "Cs": 0.02}, "lowest_empty_state_shares": {"Si": 0.0, "O": 0.43, "Hf": 0.51, "Cs": 0.06}, "threshold_shift_V": -0.233, "largest_force_left_eV_per_angstrom": 0.118, "dopants": {"Cs": {"effective_coordination_number": 5.88, "oxygen_bond_angstrom": 3.111, "share_of_its_oxygens_on_Si": 0.53, "share_of_its_oxygens_on_Hf": 0.47}}, "Si_O_Si_bridges": 47, "oxygens_on_one_Si": 3, "O_O_bonds": 0}, "structure_from_the_learned_potentials": {"cell_angstrom": [10.5, 10.5, 31.0], "elements": "Si O O Si O O O O O O O O O O Si O O O O Si O Si O Si O O O Si O O Si O Si Si O O O O O Si O O Si Si Si Si Si O O O O O O Si Si O O O Si Si Si Si O O O O O O Si Si O O O O O Hf O O Hf Hf O O O Hf Hf O Hf O Hf O O Hf O O O O O O O O O O Hf Hf O Hf O Hf Hf Hf O O Hf O O O O O O O O Hf O O O O O O Hf O O Hf O Hf Hf O Hf O Hf Hf Hf O O O Cs Cs Cs O O Cs Cs Cs Cs O Cs O", "tags": "011000001100101101111111010100100110011011101011111001101100001100000110122221121212221222111222221221211121111121112211121121211222111122212122111111111111", "positions_angstrom": [[5.218, 5.362, 8.233], [0.404, 5.957, 12.393], [8.149, 3.78, 9.313], [4.324, 3.213, 6.344], [1.137, 1.319, 6.159], [6.629, 0.207, 6.362], [0.399, 10.289, 8.314], [4.559, 6.758, 7.674], [2.825, 3.563, 10.422], [10.06, 2.367, 13.168], [2.836, 3.386, 5.702], [2.194, 7.564, 6.89], [0.39, 7.481, 10.064], [7.838, 1.337, 8.479], [1.477, 3.161, 9.584], [8.939, 5.877, 10.487], [4.456, 1.588, 6.472], [8.926, 9.313, 9.931], [5.867, 6.988, 11.949], [1.642, 0.501, 10.861], [5.344, 5.457, 9.833], [4.233, 9.982, 9.644], [3.197, 0.51, 10.339], [6.192, 2.79, 11.959], [0.028, 6.51, 5.741], [0.858, 9.678, 10.556], [10.154, 7.907, 7.895], [10.122, 6.752, 11.274], [5.563, 3.87, 5.468], [4.366, 4.037, 7.766], [1.171, 1.966, 13.468], [4.326, 9.26, 6.521], [7.028, 4.199, 6.169], [9.368, 4.838, 9.329], [9.3, 7.913, 12.168], [3.38, 8.829, 8.886], [7.637, 2.713, 6.378], [4.984, 9.185, 10.801], [4.618, 2.596, 12.344], [1.472, 2.885, 6.438], [3.998, 5.091, 12.103], [7.143, 9.315, 11.98], [5.695, 8.643, 12.172], [0.607, 7.782, 6.571], [3.334, 3.597, 11.95], [0.201, 0.11, 6.692], [8.678, 9.263, 11.534], [6.479, 4.401, 11.989], [9.208, 10.497, 12.539], [8.88, 1.858, 10.824], [4.925, 8.938, 13.499], [1.792, 2.91, 8.03], [9.182, 0.542, 6.381], [5.443, 5.547, 11.436], [7.801, 2.29, 9.722], [9.522, 5.233, 7.791], [6.349, 2.231, 10.458], [7.364, 2.1, 12.913], [10.381, 8.952, 9.127], [7.81, 1.194, 6.877], [5.103, 0.162, 6.914], [3.623, 8.076, 7.46], [0.312, 4.243, 9.77], [0.949, 1.822, 10.271], [5.194, 0.178, 8.522], [0.514, 9.245, 5.857], [6.644, 5.122, 7.464], [0.252, 3.848, 5.965], [9.777, 5.136, 6.204], [8.878, 1.57, 12.389], [2.158, 3.245, 13.008], [8.309, 4.967, 5.482], [7.273, 4.372, 21.808], [5.495, 8.439, 23.708], [5.496, 5.72, 23.523], [1.998, 6.975, 25.105], [1.997, 5.721, 23.523], [5.65, 1.427, 17.633], [8.864, 0.062, 21.193], [5.493, 1.719, 25.097], [3.581, 3.243, 18.211], [3.743, 0.426, 25.461], [3.756, 9.469, 21.88], [7.244, 9.557, 23.994], [0.245, 4.312, 24.011], [1.992, 3.194, 23.715], [2.144, 0.084, 21.179], [7.241, 2.867, 25.531], [8.992, 1.719, 25.099], [8.994, 3.198, 23.718], [9.111, 4.639, 19.97], [0.234, 8.575, 19.3], [5.495, 4.433, 16.131], [7.244, 8.121, 25.527], [1.988, 0.471, 23.51], [8.999, 5.726, 23.529], [8.991, 0.472, 23.51], [1.997, 8.441, 23.707], [0.25, 9.886, 21.797], [0.242, 2.866, 25.532], [5.493, 0.468, 23.509], [4.163, 6.834, 21.196], [3.744, 4.309, 24.004], [0.262, 3.567, 20.536], [5.497, 5.328, 19.108], [2.259, 5.994, 21.402], [3.746, 8.123, 25.526], [7.631, 3.043, 20.208], [5.49, 5.238, 21.065], [5.567, 3.619, 17.806], [6.825, 6.825, 21.211], [1.898, 4.592, 19.898], [5.495, 6.973, 25.106], [9.388, 2.101, 20.851], [1.754, 9.907, 19.424], [9.402, 7.475, 20.445], [7.241, 0.425, 25.466], [3.748, 5.678, 25.478], [5.52, 9.163, 19.519], [0.27, 4.9, 21.949], [1.555, 7.363, 20.341], [3.746, 9.558, 23.99], [3.712, 4.353, 21.775], [9.262, 9.999, 19.384], [7.246, 5.678, 25.484], [7.196, 1.064, 20.337], [8.996, 8.444, 23.716], [3.801, 1.051, 20.247], [8.738, 6.035, 21.439], [5.495, 3.194, 23.712], [0.253, 5.679, 25.487], [1.991, 1.719, 25.098], [0.197, 7.978, 17.502], [3.388, 3.03, 20.116], [5.504, 8.457, 21.369], [7.249, 9.452, 21.889], [0.246, 9.56, 23.992], [0.24, 0.425, 25.467], [8.998, 6.976, 25.112], [5.525, 0.652, 19.381], [7.244, 4.312, 24.009], [7.556, 3.29, 18.297], [3.742, 2.867, 25.527], [0.25, 8.122, 25.525], [7.725, 6.863, 17.922], [4.449, 0.82, 14.912], [9.119, 1.206, 16.912], [1.659, 0.724, 12.507], [5.509, 3.055, 20.23], [2.447, 4.383, 15.801], [8.559, 5.157, 13.87], [2.6, 7.69, 11.978], [0.385, 8.998, 14.677], [1.316, 1.643, 14.999], [3.503, 7.497, 17.988], [1.636, 2.11, 20.857]]}, "structure_after_r2SCAN": {"cell_angstrom": [10.5, 10.5, 31.0], "elements": "Si O O Si O O O O O O O O O O Si O O O O Si O Si O Si O O O Si O O Si O Si Si O O O O O Si O O Si Si Si Si Si O O O O O O Si Si O O O Si Si Si Si O O O O O O Si Si O O O O O Hf O O Hf Hf O O O Hf Hf O Hf O Hf O O Hf O O O O O O O O O O Hf Hf O Hf O Hf Hf Hf O O Hf O O O O O O O O Hf O O O O O O Hf O O Hf O Hf Hf O Hf O Hf Hf Hf O O O Cs Cs Cs O O Cs Cs Cs Cs O Cs O", "tags": "011000001100101101111111010100100110011011101011111001101100001100000110122221121212221222111222221221211121111121112211121121211222111122212122111111111111", "positions_angstrom": [[5.218, 5.362, 8.233], [0.518, 6.062, 12.372], [8.223, 3.751, 9.321], [4.324, 3.213, 6.344], [1.137, 1.319, 6.159], [6.629, 0.207, 6.362], [0.399, 10.289, 8.314], [4.559, 6.758, 7.674], [2.959, 3.592, 10.352], [10.181, 2.343, 13.153], [2.836, 3.386, 5.702], [2.194, 7.564, 6.89], [0.336, 7.505, 10.05], [7.838, 1.337, 8.479], [1.562, 3.167, 9.593], [8.991, 5.832, 10.511], [4.456, 1.588, 6.472], [8.942, 9.338, 9.966], [6.022, 6.959, 11.936], [1.736, 0.478, 10.903], [5.383, 5.458, 9.833], [4.293, 9.946, 9.647], [3.305, 0.448, 10.431], [6.314, 2.757, 11.979], [0.028, 6.51, 5.741], [0.931, 9.675, 10.562], [10.154, 7.907, 7.895], [10.115, 6.77, 11.291], [5.563, 3.87, 5.468], [4.366, 4.037, 7.766], [1.31, 2.035, 13.442], [4.326, 9.26, 6.521], [7.028, 4.199, 6.169], [9.43, 4.817, 9.335], [9.247, 7.883, 12.17], [3.38, 8.829, 8.886], [7.637, 2.713, 6.378], [5.139, 9.076, 10.674], [4.731, 2.555, 12.345], [1.472, 2.885, 6.438], [4.179, 5.027, 12.133], [7.147, 9.36, 12.081], [5.721, 8.596, 12.125], [0.607, 7.782, 6.571], [3.484, 3.566, 11.882], [0.201, 0.11, 6.692], [8.67, 9.264, 11.569], [6.639, 4.358, 11.947], [9.287, 10.472, 12.548], [8.989, 1.822, 10.807], [4.794, 8.86, 13.359], [1.792, 2.91, 8.03], [9.182, 0.542, 6.381], [5.605, 5.511, 11.437], [7.878, 2.263, 9.736], [9.522, 5.233, 7.791], [6.44, 2.176, 10.484], [7.489, 2.07, 12.919], [10.381, 8.952, 9.127], [7.81, 1.194, 6.877], [5.103, 0.162, 6.914], [3.623, 8.076, 7.46], [0.394, 4.255, 9.773], [1.089, 1.826, 10.312], [5.194, 0.178, 8.522], [0.514, 9.245, 5.857], [6.644, 5.122, 7.464], [0.252, 3.848, 5.965], [9.777, 5.136, 6.204], [8.994, 1.55, 12.378], [2.244, 3.289, 12.872], [8.309, 4.967, 5.482], [8.2, 4.658, 21.134], [6.426, 8.755, 23.05], [6.427, 6.036, 22.865], [2.929, 7.29, 24.447], [2.928, 6.037, 22.865], [6.461, 1.691, 17.023], [9.787, 0.413, 20.526], [6.424, 2.035, 24.439], [4.425, 3.5, 17.597], [4.674, 0.742, 24.803], [4.688, 9.763, 21.231], [8.175, 9.873, 23.336], [1.176, 4.628, 23.353], [2.923, 3.51, 23.057], [3.07, 0.387, 20.519], [8.172, 3.182, 24.873], [9.923, 2.035, 24.441], [9.926, 3.513, 23.06], [10.012, 4.961, 19.256], [1.18, 8.862, 18.715], [6.194, 4.697, 15.471], [8.175, 8.437, 24.869], [2.919, 0.786, 22.852], [9.93, 6.041, 22.871], [9.922, 0.788, 22.852], [2.928, 8.757, 23.049], [1.169, 10.219, 21.14], [1.174, 3.182, 24.874], [6.424, 0.784, 22.851], [5.094, 7.124, 20.548], [4.676, 4.625, 23.346], [1.172, 3.897, 19.796], [6.385, 5.622, 18.444], [3.193, 6.295, 20.772], [4.677, 8.438, 24.868], [8.544, 3.374, 19.466], [6.418, 5.538, 20.404], [6.38, 3.897, 17.135], [7.754, 7.12, 20.542], [2.837, 4.938, 19.249], [6.427, 7.289, 24.448], [10.298, 2.442, 20.156], [2.723, 10.2, 18.761], [10.339, 7.764, 19.846], [8.172, 0.74, 24.808], [4.679, 5.994, 24.82], [6.434, 9.471, 18.885], [1.175, 5.153, 21.276], [2.486, 7.736, 19.847], [4.677, 9.873, 23.332], [4.652, 4.651, 21.141], [10.196, 10.26, 18.757], [8.177, 5.994, 24.826], [8.161, 1.384, 19.571], [9.927, 8.76, 23.058], [4.734, 1.38, 19.712], [9.665, 6.307, 20.783], [6.426, 3.509, 23.054], [1.184, 5.994, 24.829], [2.922, 2.035, 24.44], [1.144, 8.107, 16.984], [4.284, 3.334, 19.506], [6.43, 8.754, 20.727], [8.162, 9.798, 21.223], [1.178, 9.875, 23.334], [1.171, 0.74, 24.809], [9.929, 7.292, 24.454], [6.417, 0.963, 18.785], [8.176, 4.627, 23.351], [8.405, 3.638, 17.551], [4.674, 3.183, 24.869], [1.181, 8.438, 24.867], [8.603, 7.345, 17.354], [4.426, 0.776, 14.926], [9.529, 1.18, 16.279], [1.759, 0.732, 12.542], [6.431, 3.348, 19.57], [3.08, 4.774, 15.352], [8.712, 5.066, 13.966], [2.778, 7.324, 11.292], [1.041, 8.746, 14.169], [1.558, 1.849, 14.976], [4.408, 7.777, 17.356], [2.521, 2.417, 20.159]]}, "run_times": ["melt and quench of 2 cells with the learned potential PET-MAD, 64 runs (156 atoms): 2,062 to 5,764 s each on 4 vCPUs (AMD EPYC, Intel Xeon).", "r²SCAN relaxation, 125 runs (156 atoms): 145 to 1,074 s each on 16 vCPUs (AMD EPYC, Intel Xeon).", "HSE06 single point, 4 runs (156 atoms): 440 to 993 s each on 16 vCPUs (AMD EPYC, Intel Xeon)."]}